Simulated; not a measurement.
{"material": "amorphous SiO₂/largely crystalline HfO₂ with an oxide layer of 75% Dy and 25% Al", "family": "dipole layers between amorphous silica and largely crystalline hafnia", "design": {"dopant": "Dy", "codopant": "Al", "share": 25}, "added_cations_1e14_per_cm2": {"Al": 1.81, "Dy": 5.44}, "method": "Learned potentials made this structure. NEP89 quenched the two films, and PET-MAD relaxed them, and then, with every mass set to 25 u, melted the middle of the stack at 5000 K, held it at 3200 K for 4.5 ps, cooled it to 1400 K in 9 ps and then to 100 K, and relaxed it. r²SCAN in our DFT code at 500 eV (PAW, Γ point, dipole correction) then relaxed it for up to 12 steps, towards 0.12 eV/Å. Atoms tagged 0 stayed where the potentials put them, and those tagged 2 moved as one body. The undoped stacks' and crystalline oxides' values were calculated beforehand in our DFT code, with the same PAW files. A threshold shift is the vacuum step of a blank, which is the same stack with a layer of HfO₂, less this stack's. The learned potential is poor for open 4f shells, so it melted Y in place of Dy, and only the DFT relaxation tells the two apart. There Dy is trivalent, with its 4f electrons held in the core, so their levels are left out of the gap.", "check_against_measurements": "This method missed its check: for six elements, differences between mean shifts were 0.32 V off, where 0.25 was allowed and predicting no change gives 0.44. That supports a large change's direction, and not its size. The other quantities are unchecked. Measured with Al alone, in other stacks: +40 mV for each 10¹⁴/cm² (Suarez-Segovia et al., IEEE Electron Device Letters), and +0.12 V for 0.56 nm of its oxide (Zheng et al., IEEE Transactions on Electron Devices, 2022). Measured with Dy alone, in other stacks: about −0.25 V from a 1 nm cap, of which an unknown share reached the interface (Van Elshocht et al., Journal of Vacuum Science and Technology B 27, 209, 2009).", "limits": "There is no silicon channel, gate metal or fixed charge, and the layer was put at the interface by hand. The potentials have no explicit long-range electrostatics. PET-MAD's energies favour large dipoles more than r²SCAN's do, so it probably exaggerates differences between layers. The slab's free faces can set its gap. The melt's height is fixed by an assumed volume for each oxide, which the added thickness mostly repeats.", "note": "This is one small glass. Its step scatters from glass to glass by 0.6 to 1.2 V, depending on the layer, so only the mean of many is a prediction. A state's shares are as our DFT code divides it among the atoms, and another division would give other shares.", "caution": "Some of these results are doubtful; see the notes after them.", "zero_of_the_shifts": "The blank only adds HfO₂ to HfO₂, which should shift nothing, yet its vacuum step lies 0.26 ± 0.05 V from that of the stack with no layer, for an unknown cause. So the zero of these shifts is unsure by about that much, and those from the blank were mostly more negative than the measured ones.", "threshold_shift_of_all_cells_V": {"mean": -0.287, "standard_error": 0.082, "cells": 128, "mean_from_the_stack_with_no_layer": -0.023}, "r2SCAN": {"vacuum_step_hafnia_less_silica_eV": -1.274, "slab_gap_eV": 4.596, "highest_filled_state_shares": {"O": 0.95, "Si": 0.0, "Hf": 0.05, "Dy": 0.0, "Al": 0.0}, "lowest_empty_state_shares": {"O": 0.4, "Si": 0.0, "Hf": 0.6, "Dy": 0.0, "Al": 0.0}, "threshold_shift_V": 0.258, "largest_force_left_eV_per_angstrom": 0.107, "dopants": {"Al": {"effective_coordination_number": 4.43, "oxygen_bond_angstrom": 1.788, "share_of_its_oxygens_on_Si": 0.22, "share_of_its_oxygens_on_Hf": 0.78}, "Dy": {"effective_coordination_number": 6.3, "oxygen_bond_angstrom": 2.313, "share_of_its_oxygens_on_Si": 0.5, "share_of_its_oxygens_on_Hf": 0.61}}, "Si_O_Si_bridges": 42, "oxygens_on_one_Si": 12, "O_O_bonds": 0}, "structure_from_the_learned_potentials": {"cell_angstrom": [10.5, 10.5, 29.0], "elements": "O Si O O O Si Si Si Si O O Si O O O O Si O O O O O O Si O Si O O O O O Si O O O O Si O O Si O O Si O Si Si O O O Si Si Si Si O Si Si O Si O O O Si Si O O O O O O O O O O Hf O O O Hf Hf Hf O O O Hf O O O O Hf Hf Hf Hf O Hf Hf O O O O O Hf Hf O O O Hf Hf Hf O O O O O O O Hf O O O O O O O Hf O O Hf Hf Hf O O Hf O O O O Hf O O O O O O Hf Dy Dy O Al O O O Dy Dy Dy O Al Dy O O O O O O O", "tags": "10011101111111000001100011010111011110101011100001010001110100000111000122221112212121111111212211222121222122221112111221121212211122112211221211111111111111111111", "positions_angstrom": [[3.904, 7.886, 14.319], [4.524, 10.298, 6.13], [1.972, 4.996, 6.676], [3.43, 0.222, 9.976], [2.803, 6.33, 10.815], [3.742, 2.603, 12.418], [3.104, 3.962, 7.247], [8.501, 5.879, 11.673], [6.104, 9.321, 11.027], [0.766, 8.057, 10.765], [7.517, 8.674, 11.262], [0.245, 3.704, 11.932], [0.746, 3.5, 13.471], [7.359, 2.723, 10.49], [4.598, 0.019, 7.768], [3.506, 0.895, 5.467], [0.924, 6.164, 7.142], [7.426, 4.479, 6.524], [9.435, 8.549, 8.84], [7.102, 6.15, 15.384], [6.174, 0.364, 10.47], [1.912, 10.171, 7.072], [0.801, 6.593, 8.711], [9.848, 1.529, 6.475], [1.571, 6.997, 13.086], [8.526, 6.646, 14.7], [3.828, 8.836, 5.906], [7.405, 1.039, 12.686], [4.62, 3.964, 6.58], [9.445, 4.646, 12.093], [5.458, 9.361, 12.567], [10.291, 7.457, 9.656], [3.237, 8.404, 8.425], [5.298, 2.177, 12.112], [5.751, 4.016, 19.878], [2.734, 9.037, 11.863], [2.458, 0.028, 11.231], [7.57, 10.186, 7.724], [3.83, 2.84, 13.995], [2.565, 8.672, 6.951], [10.074, 2.223, 11.6], [9.697, 3.078, 6.881], [6.634, 1.6, 11.376], [2.759, 1.279, 12.234], [4.917, 9.095, 14.115], [2.15, 1.126, 6.35], [9.974, 0.565, 7.788], [9.91, 5.659, 6.758], [6.497, 2.114, 7.111], [2.72, 4.763, 10.31], [7.138, 0.727, 6.54], [10.042, 0.612, 11.215], [8.919, 4.444, 7.23], [8.658, 4.427, 8.848], [4.135, 9.626, 9.053], [7.32, 4.176, 9.776], [5.153, 8.688, 9.902], [2.021, 7.541, 11.635], [6.092, 4.233, 8.726], [0.986, 0.236, 10.629], [2.488, 2.455, 7.246], [8.942, 10.105, 8.606], [6.124, 3.7, 7.182], [1.508, 7.546, 6.468], [8.492, 1.073, 5.695], [7.164, 5.264, 10.979], [8.934, 0.32, 10.073], [9.231, 6.606, 10.471], [3.309, 4.565, 8.712], [6.03, 0.002, 5.594], [0.724, 1.404, 5.618], [3.549, 3.8, 11.337], [3.972, 2.699, 21.715], [5.722, 3.816, 21.996], [0.475, 5.226, 21.514], [5.716, 5.187, 23.465], [0.097, 8.577, 17.832], [9.383, 2.662, 18.22], [7.342, 10.387, 19.224], [7.475, 1.233, 23.106], [7.473, 10.476, 21.524], [2.133, 10.492, 17.713], [2.221, 10.436, 23.478], [2.299, 2.776, 18.313], [7.47, 7.95, 21.706], [1.67, 8.943, 15.551], [0.514, 4.224, 17.858], [0.264, 0.68, 15.144], [4.021, 5.392, 19.379], [4.017, 10.157, 19.08], [0.533, 5.419, 19.474], [2.107, 8.078, 17.394], [3.96, 5.227, 21.514], [7.699, 4.186, 15.834], [9.226, 3.814, 21.999], [9.219, 5.189, 23.466], [2.219, 6.512, 18.856], [9.464, 5.422, 15.159], [9.228, 10.437, 23.476], [5.723, 10.437, 23.479], [5.72, 9.067, 22.006], [5.714, 2.607, 18.263], [3.969, 10.475, 21.522], [9.453, 6.636, 19.68], [0.475, 2.7, 21.717], [3.966, 6.478, 23.1], [2.223, 3.817, 22.002], [0.538, 10.351, 19.226], [0.474, 10.477, 21.518], [0.468, 7.951, 21.71], [5.726, 2.38, 23.525], [2.215, 7.63, 23.529], [0.653, 1.868, 19.178], [7.968, 6.714, 17.828], [6.03, 2.905, 16.314], [3.974, 1.23, 23.106], [4.37, 0.04, 14.653], [9.19, 9.359, 19.854], [7.533, 3.238, 14.156], [2.225, 2.379, 23.533], [5.72, 7.627, 23.528], [2.217, 4.125, 19.922], [9.762, 10.401, 12.625], [7.467, 6.48, 23.095], [8.177, 0.306, 15.098], [7.465, 5.226, 21.51], [7.526, 5.445, 19.343], [9.22, 9.068, 22.002], [0.474, 1.228, 23.106], [1.98, 6.459, 16.003], [7.588, 4.047, 17.914], [9.603, 9.931, 16.114], [7.476, 2.701, 21.712], [9.216, 7.63, 23.526], [5.655, 6.403, 18.869], [6.282, 8.748, 14.916], [2.218, 9.068, 22.003], [3.968, 7.95, 21.715], [2.212, 9.274, 19.847], [3.836, 1.703, 19.037], [2.219, 5.188, 23.476], [9.224, 2.38, 23.532], [9.588, 0.59, 17.808], [0.468, 6.482, 23.099], [5.827, 1.828, 14.408], [9.306, 1.857, 13.933], [1.185, 4.222, 10.693], [9.035, 7.976, 18.553], [4.045, 8.585, 17.657], [5.729, 9.308, 19.899], [9.289, 4.043, 19.854], [2.37, 0.646, 15.487], [7.929, 9.288, 13.299], [0.939, 4.411, 15.561], [9.358, 3.002, 16.193], [2.225, 7.549, 14.593], [6.203, 7.744, 16.945], [7.835, 9.14, 17.681], [2.075, 2.643, 16.365], [7.608, 1.854, 19.039], [5.71, 0.515, 18.055], [9.055, 8.139, 15.062], [8.284, 6.76, 13.054], [3.991, 4.043, 17.956]]}, "structure_after_r2SCAN": {"cell_angstrom": [10.5, 10.5, 29.0], "elements": "O Si O O O Si Si Si Si O O Si O O O O Si O O O O O O Si O Si O O O O O Si O O O O Si O O Si O O Si O Si Si O O O Si Si Si Si O Si Si O Si O O O Si Si O O O O O O O O O O Hf O O O Hf Hf Hf O O O Hf O O O O Hf Hf Hf Hf O Hf Hf O O O O O Hf Hf O O O Hf Hf Hf O O O O O O O Hf O O O O O O O Hf O O Hf Hf Hf O O Hf O O O O Hf O O O O O O Hf Dy Dy O Al O O O Dy Dy Dy O Al Dy O O O O O O O", "tags": "10011101111111000001100011010111011110101011100001010001110100000111000122221112212121111111212211222121222122221112111221121212211122112211221211111111111111111111", "positions_angstrom": [[4.286, 7.781, 14.123], [4.524, 10.298, 6.13], [1.972, 4.996, 6.676], [3.527, 0.249, 10.005], [2.89, 6.323, 10.773], [3.851, 2.545, 12.399], [3.104, 3.962, 7.247], [8.557, 5.881, 11.622], [6.216, 9.306, 10.899], [0.736, 7.962, 10.838], [7.638, 8.672, 11.103], [0.342, 3.752, 11.826], [0.923, 3.528, 13.325], [7.421, 2.713, 10.411], [4.598, 0.019, 7.768], [3.506, 0.895, 5.467], [0.924, 6.164, 7.142], [7.426, 4.479, 6.524], [9.435, 8.549, 8.84], [7.378, 6.273, 15.305], [6.283, 0.347, 10.34], [1.912, 10.171, 7.072], [0.801, 6.593, 8.711], [9.848, 1.529, 6.475], [1.775, 6.95, 13.084], [8.769, 6.788, 14.584], [3.828, 8.836, 5.906], [7.55, 1.046, 12.56], [4.62, 3.964, 6.58], [9.556, 4.694, 12.04], [5.633, 9.398, 12.44], [10.291, 7.448, 9.647], [3.237, 8.404, 8.425], [5.383, 2.113, 12.029], [6.188, 4.224, 19.665], [2.772, 9.01, 11.798], [2.514, 0.016, 11.218], [7.57, 10.186, 7.724], [3.994, 2.715, 13.981], [2.565, 8.672, 6.951], [10.181, 2.279, 11.472], [9.697, 3.078, 6.881], [6.722, 1.568, 11.273], [2.82, 1.226, 12.278], [5.181, 9.093, 13.997], [2.15, 1.126, 6.35], [9.974, 0.565, 7.788], [9.91, 5.659, 6.758], [6.497, 2.114, 7.111], [2.795, 4.753, 10.295], [7.138, 0.727, 6.54], [10.154, 0.669, 11.126], [8.919, 4.444, 7.23], [8.658, 4.427, 8.848], [4.135, 9.626, 9.053], [7.33, 4.181, 9.764], [5.195, 8.677, 9.838], [2.086, 7.503, 11.603], [6.092, 4.233, 8.726], [1.08, 0.239, 10.531], [2.488, 2.455, 7.246], [8.942, 10.105, 8.606], [6.124, 3.7, 7.182], [1.508, 7.546, 6.468], [8.492, 1.073, 5.695], [7.194, 5.227, 11.012], [8.991, 0.344, 10.059], [9.188, 6.561, 10.344], [3.309, 4.565, 8.712], [6.03, 0.002, 5.594], [0.724, 1.404, 5.618], [3.576, 3.758, 11.349], [4.455, 2.919, 21.49], [6.205, 4.036, 21.771], [0.958, 5.446, 21.289], [6.198, 5.407, 23.24], [0.487, 8.807, 17.589], [9.772, 2.886, 18.013], [7.844, 10.65, 19.034], [7.958, 1.453, 22.881], [7.956, 10.696, 21.299], [2.484, 10.67, 17.465], [2.704, 10.657, 23.253], [2.714, 2.969, 18.062], [7.953, 8.17, 21.482], [2.242, 9.079, 15.322], [0.883, 4.431, 17.632], [0.472, 0.713, 15.037], [4.442, 5.59, 19.154], [4.506, 10.331, 18.883], [0.999, 5.625, 19.246], [2.516, 8.339, 17.192], [4.444, 5.447, 21.29], [7.992, 4.289, 15.615], [9.709, 4.035, 21.774], [9.702, 5.41, 23.241], [2.673, 6.722, 18.667], [9.738, 5.574, 14.976], [9.711, 10.657, 23.251], [6.206, 10.658, 23.254], [6.203, 9.288, 21.781], [6.111, 2.79, 18.09], [4.452, 10.695, 21.297], [9.939, 6.837, 19.489], [0.958, 2.92, 21.492], [4.449, 6.698, 22.875], [2.706, 4.037, 21.778], [0.985, 10.571, 18.985], [0.957, 10.697, 21.293], [0.952, 8.171, 21.485], [6.209, 2.6, 23.301], [2.698, 7.85, 23.304], [1.062, 2.074, 18.931], [8.412, 6.922, 17.67], [6.372, 3.025, 16.14], [4.457, 1.45, 22.881], [4.633, 0.026, 14.545], [9.648, 9.537, 19.651], [7.771, 3.303, 13.965], [2.708, 2.6, 23.308], [6.203, 7.847, 23.303], [2.662, 4.31, 19.69], [9.948, 10.481, 12.559], [7.95, 6.7, 22.87], [8.293, 0.496, 14.996], [7.948, 5.446, 21.285], [7.969, 5.628, 19.134], [9.704, 9.288, 21.777], [0.958, 1.449, 22.881], [2.27, 6.59, 15.903], [7.99, 4.251, 17.687], [9.696, 10.093, 16.012], [7.96, 2.921, 21.487], [9.699, 7.85, 23.302], [6.082, 6.589, 18.666], [6.586, 8.832, 14.762], [2.701, 9.288, 21.778], [4.451, 8.171, 21.491], [2.67, 9.498, 19.622], [4.24, 1.867, 18.771], [2.702, 5.408, 23.252], [9.707, 2.6, 23.308], [9.832, 0.799, 17.711], [0.951, 6.702, 22.875], [6.128, 1.802, 14.326], [9.555, 1.944, 13.826], [1.246, 4.265, 10.582], [9.488, 8.163, 18.39], [4.482, 8.783, 17.486], [6.224, 9.509, 19.679], [9.724, 4.252, 19.637], [2.63, 0.85, 15.178], [8.121, 9.352, 13.112], [1.22, 4.595, 15.368], [9.687, 3.151, 15.967], [2.603, 7.586, 14.468], [6.593, 7.928, 16.839], [8.241, 9.314, 17.503], [2.334, 2.81, 16.16], [8.001, 2.121, 18.901], [6.188, 0.714, 17.873], [9.283, 8.294, 14.911], [8.442, 6.853, 12.95], [4.407, 4.228, 17.736]]}, "notes_on_the_results": {"known_limit": "Where our DFT code holds a lanthanide's 4f shell in the core, it uses pslibrary's PAW files with an added f projector. That projector was set by agreement with VASP, so a repeat in VASP isn't wholly independent. "}, "run_times": ["melt and quench of 2 cells with the learned potential PET-MAD, 64 runs (164 atoms): 2,226 to 5,604 s each on 4 vCPUs (AMD EPYC, Intel Xeon).", "r²SCAN relaxation in our DFT code, 128 runs (164 atoms): 126 to 999 s each on 16 vCPUs (AMD EPYC, Intel Xeon).", "HSE06 single point in our DFT code, 4 runs (164 atoms): 630 to 1,630 s each on 16 vCPUs (AMD EPYC, Intel Xeon)."]}